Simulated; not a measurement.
{"material": "amorphous SiO₂/largely crystalline HfO₂ with an oxide layer of 75% Ta and 25% Y", "family": "dipole layers between amorphous silica and largely crystalline hafnia", "design": {"dopant": "Ta", "codopant": "Y", "share": 25}, "added_cations_1e14_per_cm2": {"Ta": 5.44, "Y": 1.81}, "method": "Learned potentials made this structure. NEP89 quenched the two films, and PET-MAD relaxed them, and then, with every mass set to 25 u, melted the middle of the stack at 5000 K, held it at 3200 K for 4.5 ps, cooled it to 1400 K in 9 ps and then to 100 K, and relaxed it. r²SCAN at 500 eV (PAW, Γ point, dipole correction) then relaxed it for up to 12 steps, towards 0.12 eV/Å. Atoms tagged 0 stayed where the potentials put them, and those tagged 2 moved as one body. The undoped stacks' and crystalline oxides' values were calculated beforehand in the DFT code, with the same PAW files. A threshold shift is the vacuum step of a blank, which is the same stack with a layer of HfO₂, less this stack's.", "check_against_measurements": "This method missed its check: for six elements, differences between mean shifts were 0.32 V off, where 0.25 was allowed and predicting no change gives 0.44. That supports a large change's direction, and not its size. The other quantities are unchecked. Measured with Y alone, in other stacks: −0.14 V for 0.1 nm of its oxide, and −0.22 V for 0.7 nm (Zheng et al., IEEE Transactions on Electron Devices, 2022).", "limits": "There is no silicon channel, gate metal or fixed charge, and the layer was put at the interface by hand. The potentials have no explicit long-range electrostatics. PET-MAD's energies favour large dipoles more than r²SCAN's do, so it probably exaggerates differences between layers. The slab's free faces can set its gap. The melt's height is fixed by an assumed volume for each oxide, which the added thickness mostly repeats.", "note": "This is one small glass. Its step scatters from glass to glass by 0.6 to 1.2 V, depending on the layer, so only the mean of many is a prediction. A state's shares are as the DFT code divides it among the atoms, and another division would give other shares.", "zero_of_the_shifts": "The blank only adds HfO₂ to HfO₂, which should shift nothing, yet its vacuum step lies 0.26 ± 0.05 V from that of the stack with no layer, for an unknown cause. So the zero of these shifts is unsure by about that much, and those from the blank were mostly more negative than the measured ones. This layer's mean shift is negative from the blank and positive from the stack with no layer, so the calculation doesn't show which way it moves a threshold.", "threshold_shift_of_all_cells_V": {"mean": -0.207, "standard_error": 0.069, "cells": 126, "mean_from_the_stack_with_no_layer": 0.056}, "r2SCAN": {"vacuum_step_hafnia_less_silica_eV": -1.687, "slab_gap_eV": 3.612, "highest_filled_state_shares": {"O": 0.95, "Si": 0.0, "Hf": 0.05, "Y": 0.0, "Ta": 0.0}, "lowest_empty_state_shares": {"O": 0.33, "Si": 0.0, "Hf": 0.07, "Y": 0.01, "Ta": 0.6}, "threshold_shift_V": 0.116, "largest_force_left_eV_per_angstrom": 0.077, "dopants": {"Ta": {"effective_coordination_number": 4.73, "oxygen_bond_angstrom": 1.922, "share_of_its_oxygens_on_Si": 0.11, "share_of_its_oxygens_on_Hf": 0.71}, "Y": {"effective_coordination_number": 4.95, "oxygen_bond_angstrom": 2.243, "share_of_its_oxygens_on_Si": 0.09, "share_of_its_oxygens_on_Hf": 0.45}}, "Si_O_Si_bridges": 45, "oxygens_on_one_Si": 6, "O_O_bonds": 0}, "structure_from_the_learned_potentials": {"cell_angstrom": [10.5, 10.5, 29.0], "elements": "O Si Si O O Si Si O O Si O O O O O O Si Si O O O O O Si O O O O O Si O O Si Si Si O O O O O Si O Si O O Si O Si O O O O O O Si Si Si O Si O Si O O O O O Si Si Si O O O O O O O Hf O O Hf Hf O Hf O Hf O O Hf O O O Hf O O Hf O Hf O O Hf O O O O Hf O O O Hf Hf O O O Hf O Hf O Hf O O O Hf O Hf O Hf O O O Hf O O Hf O O Hf O Hf O O O Hf O O Y Ta O O O O Ta O O O Ta O Ta O O O Y Ta O O O Ta O O O O", "tags": "01110110100100100000110011110000010110001101001101000110001101001101100012212112121121211212222111121122221221122221211121122112121112212211212211111111111111111111111111", "positions_angstrom": [[3.617, 1.126, 7.16], [0.204, 1.317, 11.308], [8.243, 2.509, 11.294], [8.19, 1.366, 10.078], [2.63, 7.328, 5.333], [7.063, 5.349, 11.14], [3.002, 1.08, 12.782], [6.095, 4.151, 5.57], [3.646, 7.653, 14.458], [1.507, 3.139, 5.956], [9.418, 0.23, 5.787], [2.053, 8.176, 9.871], [2.141, 4.634, 5.717], [0.182, 6.115, 5.779], [5.702, 2.655, 9.933], [10.441, 2.784, 5.624], [6.279, 2.517, 5.76], [1.749, 6.162, 6.109], [7.219, 9.412, 6.639], [8.988, 1.961, 7.71], [3.5, 10.051, 12.508], [9.876, 2.688, 11.558], [2.459, 2.173, 5.059], [8.832, 9.543, 6.74], [7.626, 2.181, 12.719], [4.709, 8.19, 10.959], [9.347, 8.447, 10.48], [2.41, 6.54, 12.146], [9.32, 8.074, 6.343], [2.61, 7.685, 8.429], [4.846, 8.746, 6.1], [6.202, 2.205, 7.359], [6.778, 5.261, 6.561], [9.71, 9.012, 11.998], [9.443, 6.507, 6.715], [0.238, 1.065, 9.69], [6.968, 2.329, 16.831], [1.699, 2.822, 7.551], [9.465, 6.393, 8.346], [7.808, 2.2, 5.309], [1.44, 7.385, 11.162], [5.874, 5.986, 10.236], [3.26, 8.761, 5.876], [0.394, 6.335, 10.51], [5.09, 1.649, 5.044], [9.194, 1.832, 6.085], [3.216, 1.617, 9.671], [4.899, 9.555, 11.806], [9.324, 9.931, 8.238], [8.313, 6.291, 10.854], [3.969, 6.852, 8.742], [2.619, 8.9, 7.354], [6.53, 4.688, 8.06], [9.834, 0.115, 11.972], [4.593, 1.67, 10.586], [3.077, 2.262, 8.187], [6.088, 8.315, 7.006], [6.265, 6.781, 6.516], [9.48, 6.88, 9.938], [1.61, 1.37, 12.046], [3.602, 1.123, 5.529], [5.274, 0.208, 10.716], [8.343, 5.433, 6.216], [1.749, 6.509, 7.717], [6.992, 0.592, 14.918], [0.718, 8.41, 12.197], [5.746, 3.326, 8.437], [9.285, 0.931, 8.942], [5.196, 7.341, 9.682], [5.972, 8.356, 8.639], [3.092, 10.142, 5.026], [4.138, 3.494, 8.287], [4.231, 2.392, 19.722], [0.351, 7.839, 21.95], [0.399, 9.59, 23.905], [9.19, 4.177, 18.942], [1.765, 9.589, 22.43], [2.842, 1.327, 14.386], [6.876, 9.591, 20.261], [7.014, 2.582, 22.449], [7.925, 9.62, 18.311], [5.603, 0.837, 21.96], [0.306, 0.707, 19.697], [6.726, 4.445, 18.349], [9.606, 4.333, 23.541], [9.399, 2.882, 16.923], [8.458, 9.586, 23.97], [2.825, 6.205, 18.51], [1.351, 4.527, 18.666], [8.125, 4.332, 22.162], [8.844, 1.143, 18.988], [7.014, 6.083, 22.448], [3.201, 9.587, 23.965], [8.46, 6.086, 23.97], [1.765, 2.588, 22.428], [1.726, 6.499, 20.294], [5.397, 7.864, 19.82], [6.783, 6.034, 20.33], [9.842, 9.334, 18.889], [7.017, 9.584, 22.444], [5.352, 9.44, 15.934], [4.269, 9.537, 19.997], [5.644, 2.582, 23.921], [5.598, 4.332, 21.962], [1.764, 6.089, 22.43], [2.88, 7.839, 22.146], [9.587, 5.977, 17.101], [8.129, 7.834, 22.157], [9.604, 7.835, 23.54], [5.323, 4.309, 19.817], [6.989, 7.77, 18.35], [5.6, 7.828, 21.962], [8.459, 2.582, 23.974], [9.606, 0.836, 23.539], [5.645, 6.08, 23.921], [3.796, 4.121, 15.963], [0.348, 4.337, 21.949], [5.313, 0.64, 19.947], [2.886, 6.067, 16.42], [0.707, 6.848, 14.749], [0.401, 2.588, 23.906], [8.043, 6.027, 18.727], [6.813, 2.574, 20.107], [4.347, 4.336, 23.542], [5.643, 9.584, 23.911], [7.182, 9.088, 14.461], [1.36, 9.879, 15.957], [2.882, 0.836, 22.144], [1.372, 9.591, 20.317], [4.347, 7.835, 23.542], [3.863, 4.358, 18.181], [3.781, 2.001, 16.789], [2.543, 2.749, 18.558], [2.878, 4.341, 22.146], [0.4, 6.086, 23.907], [5.536, 0.924, 16.256], [0.353, 0.842, 21.948], [4.348, 0.835, 23.541], [1.217, 7.557, 18.104], [5.321, 5.526, 16.169], [8.131, 0.835, 22.154], [4.73, 7.498, 16.102], [3.202, 2.587, 23.957], [3.202, 6.089, 23.962], [0.026, 8.195, 16.294], [6.485, 5.136, 14.562], [1.276, 1.195, 17.938], [4.3, 6.074, 20.01], [2.887, 4.633, 14.248], [10.5, 1.536, 14.923], [7.905, 2.758, 18.396], [4.102, 2.074, 12.093], [7.65, 3.912, 10.728], [9.394, 6.873, 19.848], [0.465, 7.865, 19.856], [6.184, 0.338, 18.104], [1.521, 1.2, 15.815], [6.009, 9.309, 12.927], [1.505, 2.274, 20.227], [4.243, 7.664, 18.071], [8.388, 2.259, 14.709], [10.484, 4.341, 17.37], [6.533, 5.382, 12.681], [6.553, 7.181, 14.957], [8.457, 9.168, 16.418], [2.341, 6.401, 14.044], [8.099, 4.478, 14.968], [1.593, 3.375, 16.493], [8.781, 8.698, 13.299], [5.418, 3.539, 14.796]]}, "structure_after_r2SCAN": {"cell_angstrom": [10.5, 10.5, 29.0], "elements": "O Si Si O O Si Si O O Si O O O O O O Si Si O O O O O Si O O O O O Si O O Si Si Si O O O O O Si O Si O O Si O Si O O O O O O Si Si Si O Si O Si O O O O O Si Si Si O O O O O O O Hf O O Hf Hf O Hf O Hf O O Hf O O O Hf O O Hf O Hf O O Hf O O O O Hf O O O Hf Hf O O O Hf O Hf O Hf O O O Hf O Hf O Hf O O O Hf O O Hf O O Hf O Hf O O O Hf O O Y Ta O O O O Ta O O O Ta O Ta O O O Y Ta O O O Ta O O O O", "tags": "01110110100100100000110011110000010110001101001101000110001101001101100012212112121121211212222111121122221221122221211121122112121112212211212211111111111111111111111111", "positions_angstrom": [[3.617, 1.126, 7.16], [0.291, 1.259, 11.291], [8.312, 2.529, 11.206], [8.251, 1.332, 10.073], [2.63, 7.328, 5.333], [7.144, 5.313, 10.997], [3.129, 1.019, 12.696], [6.095, 4.151, 5.57], [3.797, 7.452, 14.248], [1.507, 3.139, 5.956], [9.418, 0.23, 5.787], [2.049, 8.143, 9.864], [2.141, 4.634, 5.717], [0.182, 6.115, 5.779], [5.767, 2.678, 9.935], [10.441, 2.784, 5.624], [6.279, 2.517, 5.76], [1.749, 6.162, 6.109], [7.219, 9.412, 6.639], [8.988, 1.961, 7.71], [3.67, 10.004, 12.478], [9.935, 2.605, 11.617], [2.459, 2.173, 5.059], [8.832, 9.543, 6.74], [7.583, 2.282, 12.588], [4.728, 8.137, 10.93], [9.543, 8.43, 10.441], [2.553, 6.341, 11.985], [9.32, 8.074, 6.343], [2.61, 7.685, 8.429], [4.846, 8.746, 6.1], [6.202, 2.205, 7.359], [6.778, 5.261, 6.561], [9.926, 8.928, 11.961], [9.443, 6.507, 6.715], [0.285, 1.064, 9.667], [7.343, 2.07, 16.569], [1.699, 2.822, 7.551], [9.465, 6.393, 8.346], [7.808, 2.2, 5.309], [1.535, 7.256, 11.13], [5.911, 5.948, 10.163], [3.26, 8.761, 5.876], [0.42, 6.242, 10.523], [5.09, 1.649, 5.044], [9.194, 1.832, 6.085], [3.282, 1.588, 9.652], [5.036, 9.506, 11.719], [9.324, 9.931, 8.238], [8.31, 6.384, 10.82], [3.969, 6.852, 8.742], [2.619, 8.9, 7.354], [6.53, 4.688, 8.06], [9.966, 0.036, 11.975], [4.678, 1.635, 10.531], [3.077, 2.262, 8.187], [6.088, 8.315, 7.006], [6.265, 6.781, 6.516], [9.546, 6.861, 9.922], [1.72, 1.302, 11.991], [3.602, 1.123, 5.529], [5.365, 0.173, 10.628], [8.343, 5.433, 6.216], [1.749, 6.509, 7.717], [7.304, 0.38, 14.667], [0.918, 8.315, 12.2], [5.746, 3.326, 8.437], [9.327, 0.923, 8.92], [5.217, 7.308, 9.65], [5.972, 8.356, 8.639], [3.092, 10.142, 5.026], [4.138, 3.494, 8.287], [4.533, 2.148, 19.485], [0.666, 7.562, 21.643], [0.715, 9.313, 23.598], [9.497, 3.953, 18.657], [2.081, 9.311, 22.123], [3.019, 1.248, 14.304], [7.179, 9.329, 19.972], [7.33, 2.304, 22.142], [8.209, 9.377, 18.06], [5.918, 0.559, 21.653], [0.599, 0.427, 19.435], [7.023, 4.183, 18.05], [9.921, 4.055, 23.234], [9.742, 2.66, 16.657], [8.773, 9.309, 23.663], [3.104, 5.94, 18.217], [1.623, 4.252, 18.398], [8.441, 4.054, 21.855], [9.162, 0.896, 18.733], [7.33, 5.805, 22.141], [3.516, 9.309, 23.658], [8.775, 5.809, 23.663], [2.08, 2.31, 22.121], [2.031, 6.237, 19.986], [5.681, 7.599, 19.52], [7.08, 5.757, 20.033], [10.126, 9.085, 18.625], [7.333, 9.306, 22.137], [5.608, 9.238, 15.682], [4.581, 9.284, 19.69], [5.96, 2.305, 23.614], [5.914, 4.054, 21.655], [2.079, 5.811, 22.123], [3.196, 7.562, 21.839], [9.83, 5.766, 16.836], [8.444, 7.556, 21.85], [9.92, 7.557, 23.233], [5.621, 4.055, 19.522], [7.26, 7.517, 18.071], [5.915, 7.55, 21.655], [8.774, 2.304, 23.667], [9.922, 0.558, 23.232], [5.96, 5.803, 23.614], [4.021, 3.793, 15.696], [0.664, 4.06, 21.642], [5.61, 0.394, 19.648], [3.065, 5.745, 16.125], [0.888, 6.407, 14.52], [0.717, 2.31, 23.599], [8.328, 5.783, 18.425], [7.128, 2.31, 19.82], [4.663, 4.059, 23.236], [5.959, 9.307, 23.604], [7.383, 8.879, 14.286], [1.531, 9.587, 15.663], [3.198, 0.559, 21.837], [1.683, 9.313, 20.013], [4.663, 7.558, 23.236], [4.131, 4.106, 17.923], [4.144, 1.761, 16.651], [2.846, 2.48, 18.299], [3.194, 4.063, 21.839], [0.716, 5.809, 23.6], [5.842, 0.746, 15.992], [0.669, 0.564, 21.641], [4.664, 0.557, 23.234], [1.475, 7.274, 17.786], [5.491, 5.275, 15.896], [8.446, 0.557, 21.847], [4.969, 7.29, 15.807], [3.517, 2.31, 23.65], [3.517, 5.812, 23.655], [0.207, 7.88, 15.956], [6.689, 4.849, 14.372], [1.553, 0.92, 17.677], [4.6, 5.816, 19.72], [3.222, 4.34, 13.947], [10.653, 1.239, 14.662], [8.243, 2.52, 18.14], [4.212, 2.033, 12.04], [7.864, 3.944, 10.53], [9.672, 6.631, 19.555], [0.756, 7.599, 19.54], [6.501, 0.103, 17.822], [1.634, 0.916, 15.609], [6.229, 9.204, 12.74], [1.808, 1.992, 19.948], [4.498, 7.397, 17.778], [8.617, 2.092, 14.449], [10.792, 4.14, 17.076], [6.602, 5.187, 12.52], [6.757, 6.938, 14.726], [8.69, 8.9, 16.174], [2.575, 6.087, 13.878], [8.347, 4.311, 14.786], [1.889, 3.086, 16.226], [9.036, 8.499, 13.244], [5.716, 3.176, 14.68]]}, "run_times": ["melt and quench of 2 cells with the learned potential PET-MAD, 64 runs (170 atoms): 2,291 to 6,774 s each on 4 vCPUs (AMD EPYC, Intel Xeon).", "r²SCAN relaxation, 128 runs (170 atoms): 118 to 1,296 s each on 16 vCPUs (AMD EPYC, Intel Xeon).", "HSE06 single point, 4 runs (170 atoms): 442 to 1,157 s each on 16 vCPUs (AMD EPYC)."]}